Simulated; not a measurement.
{"formula": "Na(NH3)I", "space_group": "P2_1/m", "property": "band gap", "method": {"name": "HSE06, without phonons or spin–orbit coupling, but for the values that name the coupling", "program": "dft"}, "notes": ["The change that spin–orbit coupling makes to the gap is from HSE06 made self-consistent with it."], "structure": {"cell": {"a": 4.645, "b": 6.076, "c": 7.353, "beta": 102.75}, "sites": [["Na", "2e", 0.222, 0.25, 0.095], ["N", "2e", 0.9739, 0.25, 0.3468], ["H", "2e", 0.1221, 0.25, 0.4717], ["H", "4f", 0.1566, 0.6159, 0.6508], ["I", "2e", 0.6109, 0.25, 0.797]], "relaxed_in": "r²SCAN+rVV10", "starting_structure": "a calculated one, made by putting other elements into a structure from the Materials Project or the Crystallography Open Database and relaxing it with the learned potential PET-OMat"}, "values": {"band_gap_eV": 4.61, "gap_type": "direct", "valence_top_at": "Γ", "conduction_bottom_at": "Γ", "least_direct_gap_eV": 4.61, "band_gap_with_spin_orbit_eV": 4.4, "least_direct_gap_with_spin_orbit_eV": 4.4}, "ground_state": {"method": "r²SCAN+rVV10", "program": "dft", "energy_above_hull_meV_per_atom": 7, "band_gap_eV": 4.06, "band_gap_with_spin_orbit_eV": 3.88, "magnetic_order": "none"}, "notes_on_the_results": {"on_the_method": {"known_error": "In our tests on ten ionic halides to which it gave 4 to 6 eV, HSE06 was 1.1 to 2.6 eV narrower than the measured band gap."}}, "run_times": {"this_property": ["HSE06 single point with band energies (12 atoms, 30 k-points, bands at 6 k-points): 6 s on 16 vCPUs (AMD EPYC).", "HSE06 single point (12 atoms, 24 k-points): 8 s on 16 vCPUs (AMD EPYC).", "HSE06+SOC single point (12 atoms, 24 k-points): 17 s on 16 vCPUs (AMD EPYC 9R45).", "Together these used 8.3 vCPU-minutes."]}}